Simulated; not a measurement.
{"formula": "NaSn(AsO4)(CO3)", "space_group": "P2_1", "property": "electric field gradients and quadrupole couplings", "method": {"name": "r²SCAN", "program": "dft", "known_error": "In our tests on 74 crystals, 83 quadrupole couplings of various elements lay typically 10% from the measured ones, and within 25% four times in five, though small ones can be far off."}, "notes": ["The gradients are for atoms at rest. Vzz is the tensor's principal value of largest size. A coupling is the size of eQVzz/h, for the isotope's tabulated quadrupole moment Q (Stone, IAEA, INDC(NDS)-0833, 2021). A site's number counts its element's sites in the structure's order.", "Spin–orbit coupling is left out, which can move the gradients at and beside Sn. In our tests it moved some heavy elements' by next to nothing, and Bi's in Bi₂Se₃ by over half.", "The remaining notes are on the crystal's structure and ground state.", "The gap in r²SCAN is typically 20 to 30% too narrow, by our tests."], "caution": "The crystal's structure or ground state is in some doubt; see the notes after the results.", "structure": {"cell": {"a": 5.186, "b": 6.693, "c": 9.128, "beta": 87.37}, "sites": [["Na", "2a", 0.121, 0, 0.3744], ["Sn", "2a", 0.2451, 0.2067, 0.8354], ["C", "2a", 0.3997, 0.2141, 0.5686], ["As", "2a", 0.2858, 0.709, 0.923], ["O", "2a", 0.1498, 0.2077, 0.6125], ["O", "2a", 0.1261, 0.7115, 0.0873], ["O", "2a", 0.2027, 0.5124, 0.8212], ["O", "2a", 0.2277, 0.9056, 0.8173], ["O", "2a", 0.4747, 0.1966, 0.44], ["O", "2a", 0.3978, 0.1989, 0.0364], ["O", "2a", 0.5518, 0.2351, 0.68]], "relaxed_in": "r²SCAN", "starting_structure": "a calculated one from the Materials Project"}, "values": {"sites": {"Na": {"Vzz_1e21_V_per_m2": -1.31, "asymmetry": 0.56, "isotope": "23Na", "quadrupole_coupling_size_MHz": 3.3, "highest_NQR_line_MHz": 1.73}, "Sn": {"Vzz_1e21_V_per_m2": -4.92, "asymmetry": 0.74}, "C": {"Vzz_1e21_V_per_m2": 2.64, "asymmetry": 0.76}, "As": {"Vzz_1e21_V_per_m2": -2.72, "asymmetry": 0.76, "Vzz_axis": "at 23° to its shortest bond (to O)", "isotope": "75As", "quadrupole_coupling_size_MHz": 20.4, "highest_NQR_line_MHz": 11.2}, "O1": {"Vzz_1e21_V_per_m2": 11.8, "asymmetry": 0.17, "isotope": "17O", "quadrupole_coupling_size_MHz": 7.3, "highest_NQR_line_MHz": 2.18}, "O2": {"Vzz_1e21_V_per_m2": 14.2, "asymmetry": 0.37, "isotope": "17O", "quadrupole_coupling_size_MHz": 8.82, "highest_NQR_line_MHz": 2.58}, "O3": {"Vzz_1e21_V_per_m2": 14.0, "asymmetry": 0.48, "isotope": "17O", "quadrupole_coupling_size_MHz": 8.68, "highest_NQR_line_MHz": 2.5}, "O4": {"Vzz_1e21_V_per_m2": 14.5, "asymmetry": 0.34, "isotope": "17O", "quadrupole_coupling_size_MHz": 9.0, "highest_NQR_line_MHz": 2.64}, "O5": {"Vzz_1e21_V_per_m2": -12.9, "asymmetry": 0.53, "isotope": "17O", "quadrupole_coupling_size_MHz": 7.99, "highest_NQR_line_MHz": 2.28}, "O6": {"Vzz_1e21_V_per_m2": 13.3, "asymmetry": 0.48, "isotope": "17O", "quadrupole_coupling_size_MHz": 8.26, "highest_NQR_line_MHz": 2.38}, "O7": {"Vzz_1e21_V_per_m2": 11.8, "asymmetry": 0.35, "isotope": "17O", "quadrupole_coupling_size_MHz": 7.3, "highest_NQR_line_MHz": 2.14}}}, "ground_state": {"method": "r²SCAN", "program": "dft", "energy_above_hull_meV_per_atom": 56, "magnetic_order": "none"}, "notes_on_the_results": {"notes": ["By Löwdin's projections, As's p orbital along the axis of Vzz holds 0.66 electrons, and the two across it 0.64 each on average. These counts move charge from anions to cations, so they compare only between sites with like neighbours, and to about 0.03 electron. In our tests an imbalance of under 0.2 electron followed the gradient poorly.", "The remaining notes are on the crystal's structure and ground state.", "The crystal's relaxation moved far from the starting structure."]}, "run_times": {"this_property": ["r²SCAN single point with electric field gradients (22 atoms, 120 k-points): 16 s on 16 vCPUs (Intel Xeon).", "r²SCAN single point (22 atoms, 120 k-points): 44 s on 16 vCPUs (Intel Xeon).", "Together these used 16 vCPU-minutes."]}}